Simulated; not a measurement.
{"formula": "BaCaZnP2", "space_group": "Cmc2_1", "property": "Pockels effect", "method": {"name": "r²SCAN perturbation theory for χ⁽²⁾, the Raman tensors and the Born charges, and r²SCAN+rVV10 finite displacements for the vibrations at Γ, in a clamped cell at 0 K and at low optical frequency", "program": "Our DFT code, with our own scripts for combining those by Veithen, Gonze and Ghosez's formula", "known_error": "In our tests on three crystals whose gaps in r²SCAN are under 1.5 eV, CdSe's r was 0.9 times the measured one, GaAs's 1.4 times, and CuCl's had the wrong sign."}, "notes": ["r is in Voigt's notation, with x, y and z along a, b and c. Symmetry gives the entries that aren't listed, and all change sign in the inverted crystal.", "Each largest value is over all polarisations of the light and directions of the field. The field's sense, which isn't given, is the one that makes r positive, and its parts' signs follow that.", "A field E changes the refractive index n by −n³rE/2."], "caution": "The crystal's structure or ground state is in some doubt; see the notes after the results.", "structure": {"cell": {"a": 4.205, "b": 16.826, "c": 6.932}, "sites": [["Ba", "4a", 0, 0.2021, 0], ["Ca", "4a", 0, 0.0251, 0.2988], ["Zn", "4a", 0, 0.4114, 0.1404], ["P", "4a", 0, 0.1563, 0.5543], ["P", "4a", 0, 0.446, 0.5078]], "relaxed_in": "r²SCAN+rVV10", "starting_structure": "a calculated one from the Open Quantum Materials Database"}, "values": {"largest_r_pm_per_V": 3.68, "largest_n3r_pm_per_V": 94.8, "largest_n3r_over_the_permittivity_along_the_field_pm_per_V": 5.46, "of_the_largest_r": {"light_polarised": "along c", "field": "along c", "electrons_part_pm_per_V": 1.43, "ions_part_pm_per_V": 2.25, "clamped_permittivity_along_the_field": 17.4, "vibrations_that_give_most": [{"frequency_cm-1": 214, "part_pm_per_V": 2.13, "kinetic_energy": "75% on P and 16% on Ca"}, {"frequency_cm-1": 245, "part_pm_per_V": 0.79, "kinetic_energy": "67% on P and 33% on Ca"}]}, "r_pm_per_V": {"r33": 3.68, "r13": -0.51, "r51": -0.38, "r42": -0.27, "r23": 0.07}, "electrons_parts_pm_per_V": {"r33": 1.43, "r13": -0.04, "r51": -0.04, "r42": 0.3, "r23": 0.29}, "ions_parts_pm_per_V": {"r33": 2.25, "r13": -0.48, "r51": -0.34, "r42": -0.57, "r23": -0.22}, "refractive_indices_for_light_polarised": {"along a": 2.987, "along b": 2.98, "along c": 2.955}}, "ground_state": {"method": "r²SCAN+rVV10", "program": "our DFT code", "energy_above_hull_meV_per_atom": 0, "magnetic_order": "none"}, "repeats": [{"of": "the Pockels tensor", "report": ["Pockels effect: not repeated. The semilocal gap is under 1.8 eV, which is too narrow for the k-points that we allow in ABINIT."]}], "notes_on_the_results": {"notes": ["The electrons' response keeps r²SCAN's own gap, which is about 0.9 eV on its k-mesh, though a mesh can miss the band edges. The cell is clamped, as above its acoustic resonances, so the part that a piezoelectric strain adds is left out.", "The product n³r is largest for about the same light and field as r.", "The ratio of n³r to the clamped permittivity along the field is largest for about the same light and field as r.", "The remaining notes are on the crystal's structure and ground state.", "At its size, the gap in r²SCAN+rVV10 is typically 20 to 40% too narrow, by our tests, and can be under half the real one."]}, "run_times": {"this_property": ["Our DFT code, r²SCAN DFPT Raman tensors and χ⁽²⁾ with their ground state (10 atoms, 48 k-points, 384-point k-mesh for the density and further k-points of its own for the field's response): 9.1 min on 16 vCPUs (Intel Xeon).", "Our DFT code, r²SCAN+rVV10 finite-difference Γ-point phonons with their ground state (10 atoms, 135 k-points): 89 s on 16 vCPUs (AMD EPYC).", "Our DFT code, r²SCAN DFPT permittivity and Born charges with their ground state (10 atoms, 135 k-points, further k-points of its own for the field's response): 64 s on 16 vCPUs (AMD EPYC).", "Together these used 3.1 vCPU-hours."]}}